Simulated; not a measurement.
{"formula": "C8H9ClN4O", "space_group": "P-1", "property": "relaxed structure and formation energy", "method": {"name": "r²SCAN+rVV10", "program": "dft", "known_error": "On molecular and organic crystals with hydrogen in our tests, none with a Hubbard U, it put 14 formation energies 0.1 eV per atom below their measured enthalpies, and made volumes 5% too small, on average. Its competing phases and elements may have used any of our builds. Put on one zero, their energies agreed within 0.13 meV per atom in nine of ten, but about one magnetic run in fifty ended in another state."}, "notes": ["The hull is built from a list of measured and predicted phases of these elements, in the same method. Most of those were relaxed by a learned potential and then loosely by DFT, which in a few left the potential's cell as it was.", "The formation energy leaves out zero-point energy, which matters with so much hydrogen, and in our tests those of compounds rich in N–H bonds lay 0.06 to 0.19 eV per atom below their measured enthalpies.", "The cohesive energy is relative to free atoms, and not to free molecules.", "An organic compound can lie far above the hull and still keep, since its bonds change only over high barriers.", "The groups are judged by their atoms' distances, and leave out bonds to metals.", "A label such as C1 counts that element's sites, in the structure's order.", "The formation energy is relative to graphite, H₂ molecules, O₂ molecules, N₂ molecules and Cl₂ molecules.", "Our list of phases has no other structure of this formula, so none was compared.", "In a crystal of molecules, the gap in r²SCAN+rVV10 was typically 35 to 45% narrower than by G₀W₀ in our tests."], "values": {"formation_energy_eV_per_atom": -0.241, "energy_above_hull_meV_per_atom": 168, "cohesive_energy_eV_per_atom": 4.85, "band_gap_eV": 3.6, "gap_is_direct": true, "least_direct_gap_eV": 3.6, "density_g_per_cm3": 1.62, "volume_Å3_per_atom": 9.48, "magnetic_order": "none", "covalent_groups_of_non_metals_per_formula_unit": {"C8H9N4O": 1}, "dimensions_of_bonding": 0, "is_polar": false, "nearest_neighbours_Å": {"H–N": 1.01, "C–H": 1.08, "C–N": 1.3, "C–O": 1.36, "C–C": 1.37, "H–Cl": 2.01}, "neighbours": {"C1, C3, C5 and C8": "1 H at 1.08 to 1.09 Å and 2 C at 1.37 to 1.40 Å (C–C–C 115 to 122°)", "C2": "2 C at 1.37 and 1.40 Å and 1 O at 1.38 Å", "C4": "2 N at 1.30 and 1.36 Å and 1 O at 1.36 Å", "C6": "2 C at 1.39 and 1.40 Å and 1 N at 1.39 Å", "C7": "3 N (2 at 1.32 and 1 at 1.36 Å)", "H1 and H7": "1 N at 1.02 to 1.04 Å, facing 1 Cl at 2.01 to 2.20 Å (N–H···Cl 155 to 166°)", "H2, H4, H5 and H9": "1 C at 1.08 to 1.09 Å", "H3": "1 N at 1.01 Å, facing 1 Cl at 2.54 Å (N–H···Cl 143°)", "H6": "1 N at 1.02 Å, facing 1 Cl at 2.41 Å (N–H···Cl 144°)", "H8": "1 N at 1.02 Å, facing 1 N at 2.00 Å (N–H···N 131°)", "O": "2 C at 1.36 and 1.38 Å (103° apart)", "N1": "1 H at 1.04 Å and 2 C at 1.36 Å (C–N–C 125°)", "N2 and N4": "2 H at 1.01 to 1.02 Å (119 to 123° apart) and 1 C at 1.32 Å", "N3": "2 C at 1.30 and 1.39 Å (103° apart)", "Cl": "1 H at 2.01 Å"}, "lowest_mixture_of_other_formulas": [{"formula": "C", "share_of_atoms": 0.283}, {"formula": "NH4Cl", "space_group": "P-43m", "share_of_atoms": 0.261, "formation_energy_eV_per_atom": -0.706, "structure_is_from": "the Materials Project"}, {"formula": "NH4CH2O2N", "space_group": "Ibam", "share_of_atoms": 0.239, "formation_energy_eV_per_atom": -0.731, "structure_is_from": "the Materials Project"}, {"formula": "C3H6N6", "space_group": "P2_1/c", "share_of_atoms": 0.217, "formation_energy_eV_per_atom": -0.23}], "energy_above_that_mixture_meV_per_atom": 168}, "measured": ["Measured at 120 K: a = 6.669 Å, b = 8.152 Å, c = 9.630 Å, α = 65.06°, β = 85.02° and γ = 73.71° (Mohamed et al., Acta Crystallographica E, 2011; COD 2232547). The relaxed volume is 4.2% smaller. In the measured cell, the relaxed fractional coordinates put every atom but H within 0.08 Å of its measured place, and every H within 0.20 Å. A measured place of H is often rough, above all where it was found with X-rays, which hardly see H and put it too near the atom that it is bonded to.", "Measured: volume 9.90 Å³/atom (120 K, diffraction)."], "structure": {"cell": {"a": 6.623, "b": 8.138, "c": 9.412, "alpha": 64.15, "beta": 84.61, "gamma": 73}, "sites": [["C", "2i", 0.0273, 0.1664, 0.0855], ["C", "2i", 0.0569, 0.361, 0.2011], ["C", "2i", 0.0694, 0.7256, 0.8326], ["C", "2i", 0.1824, 0.5268, 0.2758], ["C", "2i", 0.2372, 0.1499, 0.0412], ["C", "2i", 0.2678, 0.3451, 0.1611], ["C", "2i", 0.3236, 0.7105, 0.3634], ["C", "2i", 0.3619, 0.2378, 0.079], ["H", "2i", 0.0145, 0.7082, 0.3725], ["H", "2i", 0.0641, 0.9068, 0.943], ["H", "2i", 0.1253, 0.8734, 0.4579], ["H", "2i", 0.2319, 0.7122, 0.798], ["H", "2i", 0.3043, 0.0678, 0.9745], ["H", "2i", 0.3874, 0.8828, 0.447], ["H", "2i", 0.3729, 0.287, 0.6714], ["H", "2i", 0.4605, 0.429, 0.7406], ["H", "2i", 0.4756, 0.7742, 0.9553], ["O", "2i", 0.002, 0.4801, 0.2756], ["N", "2i", 0.165, 0.6465, 0.3441], ["N", "2i", 0.2783, 0.8225, 0.437], ["N", "2i", 0.3439, 0.4544, 0.2113], ["N", "2i", 0.4859, 0.3413, 0.6863], ["Cl", "2i", 0.2485, 0.1156, 0.5935]], "relaxed_in": "r²SCAN+rVV10", "before_relaxation": {"source": "a measured one from the Crystallography Open Database", "space_group": "P-1", "cell": {"a": 6.669, "b": 8.152, "c": 9.63, "alpha": 65.06, "beta": 85.02, "gamma": 73.71}, "sites": [["C", "2i", 0.0268, 0.1673, 0.0875], ["C", "2i", 0.0575, 0.3635, 0.1997], ["C", "2i", 0.0682, 0.7237, 0.8331], ["C", "2i", 0.1845, 0.5303, 0.2733], ["C", "2i", 0.2347, 0.151, 0.0448], ["C", "2i", 0.2658, 0.3483, 0.161], ["C", "2i", 0.327, 0.7129, 0.3623], ["C", "2i", 0.3592, 0.2405, 0.0815], ["H", "2i", 0.044, 0.701, 0.367], ["H", "2i", 0.0518, 0.8975, 0.9381], ["H", "2i", 0.154, 0.867, 0.454], ["H", "2i", 0.2096, 0.711, 0.804], ["H", "2i", 0.293, 0.0771, 0.9894], ["H", "2i", 0.381, 0.872, 0.446], ["H", "2i", 0.39, 0.295, 0.666], ["H", "2i", 0.465, 0.415, 0.732], ["H", "2i", 0.499, 0.7719, 0.9467], ["O", "2i", 0.0037, 0.4839, 0.2731], ["N", "2i", 0.1679, 0.6505, 0.3414], ["N", "2i", 0.2839, 0.8256, 0.4334], ["N", "2i", 0.344, 0.4586, 0.211], ["N", "2i", 0.4841, 0.3412, 0.6839], ["Cl", "2i", 0.2408, 0.121, 0.5869]]}}, "notes_on_the_results": {"notes": ["DFT reaches this structure both by itself and after a learned potential has taken the relaxation's first steps. No distortion of lower symmetry was looked for, except any that an order of spins or orbitals brings, so the crystal may be unstable against one.", "The strongest bonds, judged by their lengths, form separate C₈H₉ON₄ groups and single Cl atoms, and the shortest contact between those is H–Cl at 2.01 Å. Between atoms other than H it is N–Cl at 3.03 Å.", "No moments survive from a start with parallel spins.", "The band gap is direct, at the zone-boundary point k = (0.5, 0.5, 0.5). Here k is in the reciprocal axes of the conventional cell."]}, "run_times": {"relaxation_and_ground_state": ["The learned potential PET-MAD, first guess at the structure, which DFT may not use (46 atoms): 26 s on 4 vCPUs (Intel Xeon).", "r²SCAN+rVV10 single point, 2 runs (46 atoms, 24 k-points, spin-polarised): 10 to 11 s each on 16 vCPUs (AMD EPYC).", "r²SCAN+rVV10 relaxation, 5 runs (46 atoms): from 13 s (36 k-points, 2 steps) to 34 s (24 k-points, 15 steps) on 16 vCPUs (AMD EPYC), summing to 1.8 min.", "r²SCAN+rVV10 single point with band energies, 3 runs (46 atoms, 36 k-points): from 13 s (bands at 39 k-points) to 20 s (bands at 118 k-points) on 16 vCPUs (AMD EPYC), summing to 46 s.", "Together these used 48 vCPU-minutes."]}}